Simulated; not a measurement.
{"property": "binding energies and charge levels of a defect pair", "host": "wurtzite ZnO", "formula": "ZnO", "space_group": "P6_3mc", "defect": "S on a site of O next to a vacancy of Zn", "symbol": "S_O–v_Zn", "method": "The defects' values and the gaps are calculated by DFT, and not measured. The main ones are the hybrid HSE06's, with PBE0's and r²SCAN's beside them where those were obtained. The program is the DFT code, a plane-wave PAW code, at 420 eV, with one mean-value k-point in each supercell. In every functional the cell is held at r²SCAN's lattice, and the host's sites and the distances between them are r²SCAN's. At each charge r²SCAN relaxed many starts in the small cell (sites, bonds made or broken, spins and random moves), and the best of those in the main cell. HSE06 then relaxed the best few at the charges that might be stable, with further starts where a carrier might settle on one atom. PBE0, whose gap is wider, relaxed HSE06's lowest states again. Charged cells have Kumagai and Oba's correction (Phys. Rev. B 89, 195205), by our own code, with the static permittivity. Band edges are the perfect crystal's in the same functional, a hybrid's from a coarse mesh plus r²SCAN's change to a fine one, and they aren't shifted to the measured gap. As a check of the size, r²SCAN's lowest structures were relaxed again in the large cell. There is no spin–orbit coupling, dispersion term or vibrational energy. Each run's spin is collinear and fixed. Open shells with no net spin were tried only on dangling bonds in a covalent crystal, or where some moments had turned over by themselves. Holes on separate anions were mostly tried only with parallel spins, so their net spin is undecided.", "known_error": "Against 60 measured levels of pairs, most of them in Si and none a deep one in an oxide, this method's HSE06 missed by 0.09 eV on average and by at most 0.42, so close levels or spins may be in the wrong order, and 14 of the 60 came out metastable or at or beyond a band's edge. Against 18 measured binding energies HSE06 missed by 0.21 eV on average and by at most 0.74, nearly always binding too strongly. Other functionals' values weren't checked against measurements. Levels in wide-gap oxides and nitrides are probably less sure, since they move with the share of exact exchange. The large cell moved about 95% of r²SCAN's levels and bindings by 0.09 eV or less, though it tends to move a layered host's further. Searching 61 defects again, with three times the random moves, found a lower state in HSE06 for 5 of them, by 0.2 to 0.5 eV, and at 7 of 183 stable charges.", "definitions": "The two parts are nearest neighbours of their kinds of site, and an interstitial lies beside its partner or on an atom beside it. A binding energy is the separate parts' energy less the pair's, so it's positive where they attract. At a fixed charge the parts share it in the cheapest way that their counted states allow, which may leave a hole (h⁺) or an electron (e⁻) to the crystal. At a given Fermi level each has its own stable charge, and electrons come and go at that level. A neutral defect is the lowest of its neutral state and its charged ones with their carriers given to the crystal, at the band's edge or self-trapped. Each charge has the lowest sites, shape and spin that were found for it, so a level may join states on unlike sites. Levels are thermodynamic. Stable charges, structures and unlabelled values are HSE06's. A level at or just beyond an edge is of a localised state, and may lie inside the real gap, above all where HSE06's is too narrow. Another functional's values are for the same charges, from its own valence band, and may lie outside its own gap. They're left out where no such state was obtained in it, or its lowest isn't counted. A state isn't counted if a carrier has over 30% of its weight spread on the far half of the atoms, so shallow, hydrogen-like levels are missing, and such a donor or acceptor shows as charged across the gap. Nor is one in which the host breaks down at an extreme charge, by joining its anions with more holes than the parts bring or by further atoms leaving their sites, though most that have a milder charge's shape do count, as do most pairs with v_O at +2. Such states weren't searched in full. A state's energy is its cell's less the perfect cell's, with its electrons exchanged at the valence band's top and no reservoir for its atoms. Its nearest atoms are in Å from its middle. An atom's moment is the spin in its share of the cell, which can be a neighbour's dangling bond's. A small v is a vacancy.", "notes_with_values_in_HSE06_unless_they_name_another_method": ["Some of these results are doubtful; see the notes after them."], "band_gap_eV": {"HSE06": 2.53, "PBE0": 3.21, "r2SCAN": 1.24}, "binding_energies": {"at_fixed_charge": [{"reaction": "S_O(+2) + v_Zn(+1) + h⁺ → S_O–v_Zn(+4)", "binding_eV": {"HSE06": 5.7}}, {"reaction": "S_O(0) + v_Zn(+1) → S_O–v_Zn(+1)", "binding_eV": {"HSE06": 2.95, "PBE0": 2.93, "r2SCAN": 1.7}}, {"reaction": "S_O(0) + v_Zn(0) → S_O–v_Zn(0)", "binding_eV": {"HSE06": 2.22, "PBE0": 2.22, "r2SCAN": 1.26, "r2SCAN_in_the_large_cell": 1.23}}, {"reaction": "S_O(0) + v_Zn(-2) → S_O–v_Zn(-2)", "binding_eV": {"HSE06": 0.69, "PBE0": 0.69, "r2SCAN": 0.68, "r2SCAN_in_the_large_cell": 0.64}}], "by_fermi_level_in_HSE06": [{"fermi_level": "the valence band's top", "reaction": "S_O(+2) + v_Zn(+1) → S_O–v_Zn(+4) + e⁻", "binding_eV": {"HSE06": 5.7}}, {"fermi_level": "mid-gap", "reaction": "S_O(0) + v_Zn(-2) → S_O–v_Zn(0) + 2 e⁻", "binding_eV": {"HSE06": 1.53}}, {"fermi_level": "the conduction band's bottom", "reaction": "S_O(0) + v_Zn(-2) → S_O–v_Zn(-2)", "binding_eV": {"HSE06": 0.69}}], "between_neutral_defects_in_HSE06": {"binding_eV": {"HSE06": 2.22}, "with_their_carriers_in_the_crystal": []}, "further_apart_in_r2SCAN": {"charge": -2, "about": "Some pairings beyond nearest neighbours, on the nearest pair's kinds of site, each relaxed once at its spin, with no search. A negative energy means that it's bound more strongly.", "pairings": [{"sites_apart_Å": 3.23, "energy_above_the_nearest_pair_eV": {"r2SCAN": 0.65}}, {"sites_apart_Å": 3.79, "energy_above_the_nearest_pair_eV": {"r2SCAN": 0.63}}, {"sites_apart_Å": 3.79, "energy_above_the_nearest_pair_eV": {"r2SCAN": 0.64}}, {"sites_apart_Å": 3.79, "energy_above_the_nearest_pair_eV": {"r2SCAN": 0.7}}, {"sites_apart_Å": 4.57, "energy_above_the_nearest_pair_eV": {"r2SCAN": 0.67}}, {"sites_apart_Å": 4.57, "energy_above_the_nearest_pair_eV": {"r2SCAN": 0.68}}, {"sites_apart_Å": 4.57, "energy_above_the_nearest_pair_eV": {"r2SCAN": 0.69}}]}}, "stable_charges_in_HSE06": [4, 1, 0, -2], "charge_transition_levels": [{"transition": "(+4/+1)", "above_valence_band_eV": {"HSE06": 0.97, "PBE0": 1.34}, "below_conduction_band_in_HSE06_eV": 1.56}, {"transition": "(+1/0)", "above_valence_band_eV": {"HSE06": 1.06, "PBE0": 1.42, "r2SCAN": 0.26, "r2SCAN_in_the_large_cell": 0.26}, "below_conduction_band_in_HSE06_eV": 1.47}, {"transition": "(0/-2)", "above_valence_band_eV": {"HSE06": 1.68, "PBE0": 2.05, "r2SCAN": 0.68, "r2SCAN_in_the_large_cell": 0.68}, "below_conduction_band_in_HSE06_eV": 0.85}], "levels_of_metastable_charges_between": [{"transition": "(+2/+1)", "above_valence_band_eV": {"HSE06": 0.32, "r2SCAN": -0.8}, "below_conduction_band_in_HSE06_eV": 2.21}, {"transition": "(0/-1)", "above_valence_band_eV": {"HSE06": 1.88, "r2SCAN": 0.52}, "below_conduction_band_in_HSE06_eV": 0.65}, {"transition": "(-1/-2)", "above_valence_band_eV": {"HSE06": 1.48, "r2SCAN": 0.84}, "below_conduction_band_in_HSE06_eV": 1.05}], "parts_alone": {"S_O": {"stable_charges_in_HSE06": [2, 0], "charge_transition_levels": [{"transition": "(+2/0)", "above_valence_band_eV": {"HSE06": 0.08, "PBE0": 0.45}, "below_conduction_band_in_HSE06_eV": 2.45}], "levels_of_metastable_charges_between": [{"transition": "(+2/+1)", "above_valence_band_eV": {"HSE06": 0.19, "PBE0": 0.58}, "below_conduction_band_in_HSE06_eV": 2.34}]}, "v_Zn": {"stable_charges_in_HSE06": [1, 0, -1, -2], "charge_transition_levels": [{"transition": "(+1/0)", "above_valence_band_eV": {"HSE06": 0.34, "PBE0": 0.71, "r2SCAN": -0.18}, "below_conduction_band_in_HSE06_eV": 2.19}, {"transition": "(0/-1)", "above_valence_band_eV": {"HSE06": 0.74, "PBE0": 1.11, "r2SCAN": 0.19, "r2SCAN_in_the_large_cell": 0.2}, "below_conduction_band_in_HSE06_eV": 1.79}, {"transition": "(-1/-2)", "above_valence_band_eV": {"HSE06": 1.09, "PBE0": 1.47, "r2SCAN": 0.57, "r2SCAN_in_the_large_cell": 0.58}, "below_conduction_band_in_HSE06_eV": 1.44}]}}, "states": [{"method": "HSE06", "charge": 5, "stable_for_fermi_levels_eV": null, "net_spin_μB": 1, "structure": "One O lies between the sites, with 1 S at 1.48 Å, 2 Zn at 2.21 to 2.78 Å and 2 O at 2.43 to 2.48 Å. One O lies between the sites, with 1 S at 1.57 Å, 2 Zn at 2.03 to 2.11 Å and 2 O at 2.35 to 2.43 Å. One S lies 0.96 Å from a 4-fold site of Zn, with 3 O at 1.48 to 1.57 Å. A 4-fold site of O is empty, 2.23 Å from the O, 4.31 Å from the O and 2.87 Å from the S. A 4-fold site of O is empty, 1.07 Å from the O, 2.03 Å from the O and 1.73 Å from the S. A 4-fold site of O is empty, 3.70 Å from the O, 1.32 Å from the O and 2.84 Å from the S. Its largest moments, in μB, are 0.57 on O and 0.19 on S.", "energy_eV": {"HSE06": 2984.75}, "of_which_Kumagai_Oba_correction_eV": 3.959}, {"method": "HSE06", "charge": 4, "stable_for_fermi_levels_eV": [0.0, 0.97], "net_spin_μB": 0, "structure": "One S lies between the sites, with 3 O at 1.54 to 1.58 Å and 2 Zn at 2.65 to 2.68 Å. A 4-fold site of O is empty, 3.57 Å from the S. A 4-fold site of Zn is empty, 1.66 Å from the S. The two empty sites are 1.97 Å apart. Of the host's other atoms, these have drawn apart: O–Zn from 1.98 to 2.78 Å, Zn–O from 1.98 to 2.72 Å and O–Zn from 1.97 to 2.86 Å.", "energy_eV": {"HSE06": 2983.983}, "of_which_Kumagai_Oba_correction_eV": 2.316, "nearest_atoms": ["S -0.31 1.52 0.79", "O -0.12 0.31 1.71", "O -1.38 1.16 -0.28", "O -1.12 2.49 1.74", "O 1.89 1.13 -0.75", "Zn -1.81 -2.81 0.02", "Zn 2.14 -2.80 0.01", "Zn 0.19 -1.69 -3.20", "Zn -1.48 3.23 -0.86", "Zn -1.86 0.96 2.90", "Zn 1.84 2.94 -0.14"], "next_state_found": {"method": "HSE06", "higher_by_eV": {"HSE06": 0.06}, "net_spin_μB": 0, "structure": "One S lies between the sites, with 3 O at 1.52 to 1.62 Å and 1 Zn at 2.66 Å. A 4-fold site of O is empty, 3.33 Å from the S. A 4-fold site of Zn is empty, 1.41 Å from the S. The two empty sites are 1.97 Å apart. Of the host's other atoms, these have drawn apart: O–Zn from 1.97 to 2.75 Å and O–Zn from 1.97 to 3.07 Å."}}, {"method": "HSE06", "charge": 2, "stable_for_fermi_levels_eV": null, "net_spin_μB": 0, "structure": "One S lies between the sites, with 2 O at 1.59 to 1.66 Å and 2 Zn at 2.29 to 2.62 Å. A 4-fold site of Zn is empty, 1.69 Å from the S. A 4-fold site of O is empty, 1.66 Å from the S. The two empty sites are 1.98 Å apart. Of the host's other atoms, these have drawn apart: O–Zn from 1.98 to 2.61 Å and Zn–O from 1.97 to 2.72 Å.", "energy_eV": {"HSE06": 2986.58}, "of_which_Kumagai_Oba_correction_eV": 0.562}, {"method": "HSE06", "charge": 1, "stable_for_fermi_levels_eV": [0.97, 1.06], "net_spin_μB": 1, "structure": "One S lies 0.94 Å from a 4-fold site of Zn, with 1 O at 1.62 Å and 2 Zn at 2.42 to 2.69 Å. A 4-fold site of O is empty, 1.19 Å from the S. Of the host's other atoms, these have drawn apart: Zn–O from 1.97 to 2.71 Å. Its largest moments, in μB, are 0.46 on S and 0.28 on O.", "energy_eV": {"HSE06": 2986.902}, "of_which_Kumagai_Oba_correction_eV": 0.119, "nearest_atoms": ["S -0.20 -0.54 0.15", "O -1.26 -1.72 -0.19", "Zn -1.55 1.42 0.57", "Zn 0.20 0.45 -2.32", "Zn 2.17 1.64 0.62", "O 0.17 -1.27 2.45"]}, {"method": "HSE06", "charge": 0, "stable_for_fermi_levels_eV": [1.06, 1.68], "net_spin_μB": 0, "structure": "One S lies between the sites, with 1 O at 1.72 Å and 2 Zn at 2.37 Å. A 4-fold site of Zn is empty, 1.02 Å from the S. A 4-fold site of O is empty, 1.10 Å from the S. The two empty sites are 1.97 Å apart.", "energy_eV": {"HSE06": 2987.959}, "of_which_Kumagai_Oba_correction_eV": 0, "nearest_atoms": ["S 0.00 0.06 0.26", "O 0.00 -0.64 1.84", "Zn -1.66 1.75 0.32", "Zn 1.66 1.75 0.32", "O -1.86 -2.06 -0.50", "O 1.87 -2.07 -0.50", "Zn 0.00 0.83 -2.88"], "next_state_found": {"method": "HSE06", "higher_by_eV": {"HSE06": 0.2}, "net_spin_μB": 0, "structure": "One S lies 0.73 Å from a 4-fold site of O, with 1 O at 1.69 Å and 3 Zn at 2.27 to 2.45 Å. A 4-fold site of Zn is empty, 1.36 Å from the S. Of the host's other atoms, these have drawn apart: Zn–O from 1.98 to 3.00 Å."}}, {"method": "HSE06", "charge": -1, "stable_for_fermi_levels_eV": null, "net_spin_μB": 1, "structure": "One S lies 0.47 Å from a 4-fold site of O, with 3 Zn at 2.30 to 2.31 Å and 1 O at 2.98 Å. A 4-fold site of Zn is empty, 1.50 Å from the S. Its largest moments, in μB, are 0.55 on S and 0.10 on O.", "energy_eV": {"HSE06": 2989.838}, "of_which_Kumagai_Oba_correction_eV": 0.238}, {"method": "HSE06", "charge": -2, "stable_for_fermi_levels_eV": [1.68, 2.53], "net_spin_μB": 0, "structure": "One S lies 0.52 Å from a 4-fold site of O, with 3 Zn at 2.24 to 2.25 Å. A 4-fold site of Zn is empty, 1.46 Å from the S.", "energy_eV": {"HSE06": 2991.323}, "of_which_Kumagai_Oba_correction_eV": 0.804, "nearest_atoms": ["S 0.00 0.70 -0.21", "Zn 1.68 2.10 0.27", "Zn -1.68 2.11 0.27", "Zn 0.00 1.11 -2.43", "O 1.87 -1.80 -0.52", "O -1.87 -1.81 -0.52", "O 0.00 -0.70 2.76"], "next_state_found": {"method": "HSE06", "higher_by_eV": {"HSE06": 0.18}, "net_spin_μB": 0, "structure": "One S lies 0.47 Å from a 4-fold site of O, with 3 Zn at 2.23 Å. A 4-fold site of Zn is empty, 1.51 Å from the S."}}], "search": {"charges_tried": [-4, -3, -2, -1, 0, 1, 2, 3, 4, 5, 6], "r2SCAN_relaxations_in_the_small_cell": 445, "r2SCAN_relaxations_in_the_main_cell": 61, "HSE06_relaxations": 36}, "host_crystal": {"lattice": "relaxed in r²SCAN", "primitive_cell_Å": ["3.2351 0.0000 0.0000", "-1.6176 2.8017 0.0000", "0.0000 0.0000 5.2112"], "atoms_Å": ["Zn 0.0000 1.8678 5.2096", "Zn 1.6176 0.9339 2.6040", "O 0.0000 1.8678 1.9767", "O 1.6176 0.9339 4.5823"], "static_permittivity_in_r2SCAN_xx_yy_zz": [8.8, 8.8, 9.7], "supercells": {"small": {"atoms": 72, "nearest_image_Å": 10}, "main": {"atoms": 140, "nearest_image_Å": 12.4, "matrix": [[2, 4, -1], [1, -3, -1], [-4, -3, -1]], "k_point": [0.23, -0.23, 0.25]}, "large": {"atoms": 280, "nearest_image_Å": 16}}}, "notes_on_the_results": {"notes_with_values_in_HSE06_unless_they_name_another_method": ["S_O–v_Zn(+4) is metastable: in r²SCAN the same atoms are 2.63 eV lower as another defect, which isn't counted and wasn't itself searched. There: One S lies on a 4-fold site of Zn, with 3 O at 1.55 to 1.57 Å. A 4-fold site of O is empty, 1.97 Å from the S.", "S_O–v_Zn(+4) fits a point charge poorly, so its correction may be off by 0.2 eV, by a rough estimate.", "In r²SCAN, at some Fermi levels, the atoms of S_O–v_Zn are lower as another defect of charge +3, which isn't counted. There: One S lies 0.33 Å from a 4-fold site of Zn, with 2 O at 1.58 Å. A 4-fold site of O is empty, 1.84 Å from the S. Its largest moments, in μB, are 0.47 on S and 0.24 on O.", "S_O(+2) has more of the host's atoms off their sites than at 0, so its further carriers may be held by the rearranged host as much as by the defect."]}, "run_times": ["search of many r²SCAN relaxations, four at a time, in the small cell, 15 runs (71 to 72 atoms): 348 to 3,586 s each on 16 vCPUs (AMD EPYC).", "r²SCAN relaxation, in the main cell, 69 runs: 40 to 385 s each on 8 vCPUs (AMD EPYC, Intel Xeon).", "HSE06 band edges, in the primitive cell (4 atoms): 8 s on 32 vCPUs (AMD EPYC).", "r²SCAN band edges, in the primitive cell, 2 runs (4 atoms): 5 to 10 s each on 32 vCPUs (AMD EPYC).", "HSE06 relaxation, in the main cell, 37 runs: 5 to 24 s each on one H100.", "r²SCAN relaxation, in the large cell: 57 s on 32 vCPUs (AMD EPYC).", "r²SCAN relaxation, in the large cell, 4 runs: 6 to 9 s each on one H100.", "PBE0 relaxation, in the main cell, 5 runs: 5 to 11 s each on one H100.", "PBE0 band edges, in the primitive cell (4 atoms): 7 s on 32 vCPUs (AMD EPYC)."]}